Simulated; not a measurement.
{"formula": "Ba2HCl3", "space_group": "Ibam", "property": "electric field gradients and quadrupole couplings", "method": {"name": "r²SCAN+rVV10", "program": "dft", "known_error": "In our tests on 74 crystals, 83 quadrupole couplings of various elements lay typically 10% from the measured ones, and within 25% four times in five, though small ones can be far off."}, "notes": ["The gradients are for atoms at rest. Vzz is the tensor's principal value of largest size. A coupling is the size of eQVzz/h, for the isotope's tabulated quadrupole moment Q (Stone, IAEA, INDC(NDS)-0833, 2021). A site's number counts its element's sites in the structure's order.", "Our tests had no ²H.", "The remaining notes are on the crystal's structure and ground state.", "The gap of a halide in r²SCAN+rVV10 is typically 25 to 35% too narrow, by our tests."], "caution": "Some of these results are doubtful; see the notes after them.", "values": {"sites": {"Ba": {"Vzz_1e21_V_per_m2": -5.6, "asymmetry": 0.09, "isotope": "137Ba", "quadrupole_coupling_size_MHz": 31.9, "highest_NQR_line_MHz": 16.0}, "H": {"Vzz_1e21_V_per_m2": 0.039, "asymmetry": 0.94, "isotope": "2H", "quadrupole_coupling_size_MHz": 0.0027, "highest_NQR_line_MHz": 0.0027}, "Cl1": {"Vzz_1e21_V_per_m2": -3.47, "asymmetry": 0.01, "Vzz_axis": "along c (towards a neighbouring Cl)", "isotope": "35Cl", "quadrupole_coupling_size_MHz": 6.86, "highest_NQR_line_MHz": 3.43}, "Cl2": {"Vzz_1e21_V_per_m2": -2.34, "asymmetry": 0.14, "Vzz_axis": "at 28° to its shortest bond (to Ba)", "isotope": "35Cl", "quadrupole_coupling_size_MHz": 4.62, "highest_NQR_line_MHz": 2.32}}}, "structure": {"cell": {"a": 6.624, "b": 15.077, "c": 6.449}, "sites": [["Ba", "8j", 0.2166, 0.1138, 0], ["H", "4a", 0, 0, 0.25], ["Cl", "4b", 0.5, 0, 0.25], ["Cl", "8j", 0.2354, 0.8205, 0]], "relaxed_in": "r²SCAN+rVV10", "starting_structure": "a calculated one from the Alexandria database"}, "ground_state": {"method": "r²SCAN+rVV10", "program": "dft", "energy_above_hull_meV_per_atom": 58, "magnetic_order": "none"}, "notes_on_the_results": {"notes": ["By Löwdin's projections, Cl1's p orbital along the axis of Vzz holds 1.84 electrons, and the two across it 1.80 each on average; Cl2's p orbital along the axis of Vzz holds 1.85 electrons, and the two across it 1.83 each on average. These counts move charge from anions to cations, so they compare only between sites with like neighbours, and to about 0.03 electron. In our tests an imbalance of under 0.2 electron followed the gradient poorly.", "Where the asymmetry is near 1, Vzz's sign and axis say little."]}, "run_times": {"this_property": ["r²SCAN+rVV10 single point with electric field gradients (12 atoms, 120 k-points): 38 s on 4 vCPUs (Intel Xeon).", "r²SCAN+rVV10 single point (12 atoms, 120 k-points): 42 s on 4 vCPUs (Intel Xeon).", "Together these used 5.3 vCPU-minutes."]}}